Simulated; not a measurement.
{"formula": "Ca2NiSn6", "space_group": "Amm2", "property": "plasma frequency and Fermi velocity", "method": {"name": "r²SCAN", "program": "The DFT code and BoltzTraP2 26.3.1", "known_error": "In our tests on 28 metals, its plasma frequencies missed the measured ones by 13% in the median and were mostly too high, most of all in the magnets Fe and FeSn, at 1.7 and 2.6 times the measured."}, "notes": ["BoltzTraP2 interpolated the bands from 1023 irreducible k-points. The sums over the Fermi surface are at 300 K, without spin–orbit coupling. The plasma frequency is Drude's, unscreened. All electrons are taken to have one mean free path λ, which isn't calculated. Correlations that make electrons heavier are left out.", "The remaining notes are on the crystal's structure and ground state.", "r²SCAN puts grey tin, the reference for Sn, about 0.1 eV per atom too far below white tin, the metal (against the real difference in Mehl et al., arXiv:2010.07168). So a metal's formation energy can be about 0.1 eV too high for each Sn atom, as our fit to measured intermetallics also finds, with a wide scatter. That changes its energy above the hull only where elemental Sn is a competing phase."], "values": {"plasma_frequency_eV": 4.54, "rms_fermi_velocity_1e5_m_per_s": 7.04, "resistivity_times_mean_free_path_1e-16_ohm_m2": 18.2, "lowest_plasma_frequency_eV": 2.11, "highest_plasma_frequency_eV": 5.53, "resistivity_times_mean_free_path_along_best_axis_1e-16_ohm_m2": 12.8, "resistivity_times_mean_free_path_along_worst_axis_1e-16_ohm_m2": 65.4}, "structure": {"cell": {"a": 4.456, "b": 4.415, "c": 23.9}, "sites": [["Ca", "2a", 0, 0, 0], ["Ca", "2a", 0, 0, 0.3387], ["Ni", "2b", 0.5, 0, 0.5576], ["Sn", "2a", 0, 0, 0.6097], ["Sn", "2a", 0, 0, 0.7307], ["Sn", "2b", 0.5, 0, 0.1102], ["Sn", "2b", 0.5, 0, 0.2319], ["Sn", "2b", 0.5, 0, 0.454], ["Sn", "2b", 0.5, 0, 0.8785]], "relaxed_in": "r²SCAN", "starting_structure": "a calculated one from the Alexandria database"}, "ground_state": {"method": "r²SCAN", "program": "dft", "energy_above_hull_meV_per_atom": 42, "magnetic_order": "none"}, "notes_on_the_results": {"notes": ["The plasma frequency is 5.53 eV along a, 5.17 along b and 2.11 along c, with a root mean square of 4.54. On their own k-mesh, these sums have 0.42 states per eV and atom at the Fermi level.", "The resistivity times λ is 12.8 × 10⁻¹⁶ Ω m² along a, 14.1 along b and 65.4 along c, with a harmonic mean of 18.2."]}, "run_times": {"this_property": ["r²SCAN single point with band energies, 7 runs (9 atoms, 243 k-points): from 15 s (bands at 85 k-points) to 54 s (bands at 320 k-points) on 16 vCPUs (AMD EPYC), summing to 4.0 min.", "BoltzTraP2, band interpolation and Boltzmann transport, 4 runs (9 atoms, 6 bands): from 6 s (417 irreducible k-points) to 16 s (1,023 irreducible k-points) on 4 vCPUs (AMD EPYC), summing to 40 s.", "Together these used 67 vCPU-minutes."]}}